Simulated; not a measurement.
{"formula": "HgIn4P4S", "space_group": "R3m", "property": "surface energy and band edges", "of": {"face": "(1 0 -1 1)", "terminations": ["half a plane of P, with In at 0.18 Å and S at 0.73 Å beneath it as cut", "half a plane of P, with Hg at 0.55 Å beneath it as cut"]}, "method": {"name": "r²SCAN+rVV10 on a slab", "program": "dft"}, "notes": ["The cut leaves half of one plane on each side, and a face that ends in a whole plane can have very different values.", "The cut breaks 7.0 In–P (2.54 to 2.55 Å) and 2.8 Hg–S (2.63 Å) bonds per nm², for the two new faces together.", "The slab's two sides differ, so its energy and stress are their means, and any pair of numbers is in the order of the terminations.", "The slab is bare and stoichiometric. A learned potential (PET-OMat) chose its cut.", "The values leave out spin–orbit coupling.", "The remaining notes are on the crystal's structure and ground state.", "Without spin–orbit coupling, a narrow gap in r²SCAN+rVV10 of a compound of Sb, Te, Hg or Tl can be too wide as well as too narrow."], "caution": "Some of these results are doubtful; see the notes after them.", "structure": {"cell": {"a": 4.158, "c": 51.099}, "sites": [["Hg", "3a", 0, 0, 0], ["In", "3a", 0, 0, 0.1974], ["In", "3a", 0, 0, 0.3976], ["In", "3a", 0, 0, 0.5969], ["In", "3a", 0, 0, 0.7975], ["P", "3a", 0, 0, 0.0481], ["P", "3a", 0, 0, 0.2474], ["P", "3a", 0, 0, 0.4477], ["P", "3a", 0, 0, 0.8475], ["S", "3a", 0, 0, 0.6455]], "relaxed_in": "r²SCAN+rVV10", "starting_structure": "a calculated one, made by putting other elements into a structure from the Materials Project or the Crystallography Open Database and relaxing it with the learned potential PET-OMat", "slab": {"atoms": 100, "thickness_A": 18.0, "surface_cell": {"a": 8.32, "b": 17.2, "gamma": 96.9}}}, "values": {"mean_surface_energy_J_per_m2": null, "ionisation_energy_eV": null, "electron_affinity_eV": null}, "ground_state": {"method": "r²SCAN+rVV10", "program": "dft", "energy_above_hull_meV_per_atom": 26, "magnetic_order": "none"}, "notes_on_the_results": {"notes": ["As cut, the slab seems to have an electric field inside, from a polar cut or from charge that passes between its sides, and it wasn't relaxed. Another termination of this face needn't have one. Such a field tilts a slab's levels, and makes its energy depend on its thickness. So its figures are unreliable, and none is given as a value."], "on_the_method": {"known_error": "None applies, since it gives no value."}}, "run_times": {"this_property": ["The learned potential PET-OMat, first guess at the structure, which DFT may not use (10 atoms): 15 s on 4 vCPUs (AMD EPYC).", "The learned potential PET-OMat, screening and relaxations of candidate slabs, 5 runs (at most 128 atoms): from 35 s (1 face) to 7.9 min (14 faces) on 16 vCPUs, summing to 13 min.", "r²SCAN+rVV10 relaxation in a fixed cell, 4 runs (cell with vacuum): from 65 s (50 atoms, 6 k-points, 5 steps) to 2.7 min (80 atoms, 6 k-points, 7 steps) on 16 vCPUs (AMD EPYC), summing to 7.5 min.", "r²SCAN+rVV10 single point, 30 runs: from 16 s (10 atoms, 119 k-points) to 14 min (100 atoms, 28 k-points, cell with vacuum) on 16 vCPUs (AMD EPYC), summing to 77 min.", "r²SCAN+rVV10 single point (10 atoms, 136 k-points): 42 s on 4 vCPUs (AMD EPYC).", "r²SCAN+rVV10 single point with band energies, 2 runs (80 atoms, cell with vacuum): 2.6 min (7 k-points, bands at 15 k-points) and 3.5 min (8 k-points, bands at 17 k-points) on 16 vCPUs (AMD EPYC).", "r²SCAN+rVV10 single point with band energies (10 atoms, 100 k-points, bands at 1 k-point): 13 s on 4 vCPUs (AMD EPYC).", "HSE06 single point with band energies (10 atoms, 100 k-points, bands at 1 k-point): 56 s on 16 vCPUs (AMD EPYC).", "HSE06 single point, 2 runs (50 atoms, cell with vacuum): 18 min (3 k-points) and 41 min (4 k-points) on 16 vCPUs (AMD EPYC).", "Together these used 44 vCPU-hours.", "These runs were for 9 cuts of its faces together."]}}